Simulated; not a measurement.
{"formula": "Hf3GeC", "space_group": "Cmcm", "property": "orbital make-up of the electronic states", "method": {"name": "r²SCAN, with Löwdin's projections of the states", "program": "our DFT code", "known_error": "In our tests on 61 crystals, our DFT code and VASP agreed within 0.05 eV on a centre and 1 point on a share nine times in ten, but another choice of orbitals often changes a share by 10 to 60% of itself, and typically moves a centre by 0.1 eV, or by 0.3 for an early metal's d and 0.7 for a metal's p."}, "notes": ["Our DFT code projects the states on free atoms' orbitals, made orthogonal by Löwdin's method, and our own script averages over energy, so counts and shares are approximate.", "A shell's centre is the mean energy of the middle 80% of its filled states, over all its element's atoms, and its marks are the means around their 10% and 90% points. Its count includes its share of the bonds, so a formally empty shell has one too.", "Energies are from the Fermi level, and states are counted down to −17 eV. A shell may have gaps between its marks, so its centre is a mean and needn't be a level. Weight in a distant band can pull a mark far out, and the centre too.", "Densities of states are of both spins, and are converged to about 5%, except beside narrow peaks and in dips. Those at the Fermi level are averaged over about 0.1 eV, so beside a steep edge they take in its tail.", "The rest of the states lies in shells that aren't named, such as most elements' outer s, or in no orbital, as between the atoms. Most metals' empty p shells aren't projected on, so their neighbours' counts and shares take in part of that weight.", "These states are calculated without spin–orbit coupling, which would split Hf 5d."], "values": {"filled_shells": {"Hf 5d": {"electrons_per_atom": 3.0, "centre_eV": -2.45, "lower_mark_eV": null, "upper_mark_eV": -0.4}, "Ge 4s": {"electrons_per_atom": 1.3, "centre_eV": -9.15, "lower_mark_eV": -10.0, "upper_mark_eV": -6.0}, "Ge 4p": {"electrons_per_atom": 3.1, "centre_eV": -3.01, "lower_mark_eV": -5.2, "upper_mark_eV": -1.3}, "C 2p": {"electrons_per_atom": 3.3, "centre_eV": -3.47, "lower_mark_eV": -5.2, "upper_mark_eV": -2.1}}, "states_at_the_fermi_level_per_eV_per_atom": 0.45, "mean_states_per_eV_per_atom_in_ranges_from_the_fermi_level": {"−1.5 to 0 eV": 0.59, "−0.3 to 0 eV": 0.46, "0 to 0.3 eV": 0.45, "0 to 1.5 eV": 0.37}, "shares_at_the_fermi_level_percent": {"Hf 5d": 83, "Ge 4p": 7, "C 2p": 4, "the rest": 6}, "states_at_the_fermi_level_per_eV_per_atom_of_its_element": {"Hf 5d": 0.62, "Ge 4s": 0.011, "Ge 4p": 0.17, "C 2p": 0.084}}, "structure": {"cell": {"a": 3.455, "b": 11.098, "c": 8.708}, "sites": [["Hf", "4c", 0, 0.0552, 0.25], ["Hf", "8f", 0, 0.3699, 0.0509], ["Ge", "4c", 0, 0.7484, 0.25], ["C", "4a", 0, 0, 0]], "relaxed_in": "r²SCAN", "starting_structure": "a calculated one from the Alexandria database"}, "ground_state": {"method": "r²SCAN", "program": "our DFT code", "energy_above_hull_meV_per_atom": 6, "magnetic_order": "none"}, "notes_on_the_results": {"notes": ["Part of Hf 5d lies far down, among the s bands, which pull its lower mark down to −7.5 eV, so that isn't given as a value.", "Within 1.5 eV of the Fermi level the density of states, per eV and atom and averaged over about 0.1 eV, is highest (0.77) at −1.20 eV. It stays above half of that from −1.48 to +0.47 eV. Within 1.5 eV of the Fermi level it is lowest (0.24) at +0.75 eV."]}, "run_times": {"this_property": ["Our DFT code, r²SCAN single point with density of states (10 atoms, 484 k-points, 3,200-point k-mesh for the density of states): 62 s on 16 vCPUs (AMD EPYC)."]}}